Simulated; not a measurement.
{"formula": "Ba2SnO4", "space_group": "I4/mmm", "property": "elastic stiffness", "method": {"name": "r²SCAN, from the stresses under strains of about 1% with the atoms relaxed, at 0 K", "program": "dft", "known_error": "In our tests of r²SCAN on semiconductors and insulators without moments, the bulk modulus was typically 6% from the measured one (167 crystals), and the shear modulus 4%, mostly too high (57)."}, "notes": ["The constants are the independent ones, in Voigt's notation, with x along a and y in the plane of a and b.", "The first three moduli are a polycrystal's, as Hill's means of Reuss's and Voigt's bounds, and they give the sound speeds and the Debye temperature. The hydrostatic bulk modulus is a single crystal's, in the limit of zero pressure. The minimum conductivity is Cahill's estimate of what vibrations alone would carry in the same solid fully disordered, at high temperature, and isn't the crystal's.", "An elastically stable crystal can still have unstable vibrations.", "The values leave out spin–orbit coupling.", "The remaining notes are on the crystal's structure and ground state.", "The gap in r²SCAN is typically 20 to 30% too narrow, by our tests."], "structure": {"cell": {"a": 4.159, "c": 13.311}, "sites": [["Ba", "4e", 0, 0, 0.3538], ["Sn", "2a", 0, 0, 0], ["O", "4c", 0, 0.5, 0], ["O", "4e", 0, 0, 0.1552]], "relaxed_in": "r²SCAN", "starting_structure": "a measured one from the Crystallography Open Database"}, "values": {"bulk_modulus_GPa": 110, "shear_modulus_GPa": 55.9, "young_modulus_GPa": 143, "poisson_ratio": 0.28, "elastically_stable": true, "elastic_constants_GPa": {"C11": 197, "C12": 56.4, "C13": 71.1, "C33": 198, "C44": 43.6, "C66": 67.5}, "density_g_per_cm3": 6.6, "hydrostatic_bulk_modulus_GPa": 110, "bulk_modulus_bounds_GPa": [110, 110], "shear_modulus_bounds_GPa": [54.7, 57.2], "universal_anisotropy_index": 0.23, "bulk_over_shear_modulus": 1.96, "young_moduli_along_x_y_z_GPa": [166, 166, 158], "linear_compressibilities_along_x_y_z_per_TPa": [3.16, 3.16, 2.78], "longitudinal_sound_speed_km_per_s": 5.29, "transverse_sound_speed_km_per_s": 2.91, "mean_sound_speed_km_per_s": 3.25, "debye_temperature_K": 380, "minimum_lattice_thermal_conductivity_W_per_m_K": 0.96}, "measured": ["Measured on Ba2SnO4 (I4/mmm): density 6.4 g/cm³ (nanostructure, experimental, nanocrystalline powder, hydrostatic in toluene)."], "ground_state": {"method": "r²SCAN", "program": "dft", "energy_above_hull_meV_per_atom": 0, "magnetic_order": "none"}, "run_times": {"this_property": ["r²SCAN relaxation in a fixed cell for the elastic constants, 5 runs (7 atoms, 147 k-points): from 10 s (3 steps) to 30 s (5 steps) on 4 vCPUs (AMD EPYC), summing to 1.9 min."]}}